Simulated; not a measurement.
{"formula": "SrCeAuTeSe2", "space_group": "C2/m", "property": "magnetic ground state among collinear orders", "method": {"name": "r²SCAN+rVV10", "program": "dft", "known_error": "On compounds of Ce, Yb and the actinides in our tests, it told rightly whether a magnet has a net moment or is an antiferromagnet in 29 of 41, and gave moments to 30 of 43 that have no magnetic order. Its competing phases and elements may have used any of our builds. Put on one zero, their energies agreed within 0.13 meV per atom in nine of ten, but about one magnetic run in fifty ended in another state."}, "notes": ["The moments are spins alone, and a site's is that within a sphere whose radius is about 0.4 of its atom's shortest bond.", "A label such as Ce2 counts that element's sites, in the structure's order.", "r²SCAN leaves the 4f electron of trivalent Ce at the Fermi level, which can make an insulator a metal. A partly filled 4f shell has several states in r²SCAN, and a calculation can end in one that is up to 0.1 eV per atom above the lowest.", "The ground state leaves out spin–orbit coupling, which may narrow its gap.", "Beside the open 4f shell of trivalent Ce, Eu or Yb, the gap in r²SCAN+rVV10 usually opens at the 4f levels, and was 4 to 8 times too narrow in our tests on five oxides.", "The moment on Ce is the spin alone, without the orbital moment, which opposes the spin and is usually larger."], "caution": "Some of these results are doubtful; see the notes after them.", "values": {"magnetic_order": "ferrimagnetic", "kind_of_order_is_decided_in_this_method": false, "net_moment_μB_per_formula_unit": 0.0, "site_moments_μB": {"Ce2": 1.03, "Ce1": -1.0}, "list_of_orders_from_another_structure_or_filling": [{"order": "spins opposed in all of the Ce–Ce pairs at 4.23 Å, half at 5.71 Å and half at 7.48 Å", "energy_meV_per_magnetic_atom": -161}, {"order": "the ground state's order (spins opposed in none of the Ce–Ce pairs at 4.23 Å, all at 5.71 Å and none at 7.48 Å)", "energy_meV_per_magnetic_atom": -161}, {"order": "spins opposed in all of the Ce–Ce pairs at 4.23 Å, all at 5.71 Å and half at 7.48 Å", "energy_meV_per_magnetic_atom": -161}, {"order": "spins opposed in none of the Ce–Ce pairs at 4.23 Å, all at 5.71 Å and all at 7.48 Å", "energy_meV_per_magnetic_atom": -161}, {"order": "parallel spins", "energy_meV_per_magnetic_atom": 0}]}, "structure": {"cell": {"a": 14.493, "b": 4.251, "c": 11.366, "beta": 98.25}, "sites": [["Sr", "4i", 0.2247, 0, 0.2914], ["Ce", "2a", 0, 0, 0], ["Ce", "2c", 0, 0, 0.5], ["Au", "4i", 0.4808, 0, 0.7508], ["Te", "4i", 0.1043, 0, 0.7686], ["Se", "4i", 0.363, 0, 0.545], ["Se", "4i", 0.3644, 0, 0.9031]], "relaxed_in": "r²SCAN+rVV10", "starting_structure": "a calculated one from the Open Quantum Materials Database"}, "ground_state": {"method": "r²SCAN+rVV10", "program": "dft", "energy_above_hull_meV_per_atom": 90}, "notes_on_the_results": {"notes": ["By their coarse meshes of k-points, the list's energies can be several meV off.", "The crystal's relaxation moved far from the starting structure.", "The crystal's relaxation began in space group Cmcm with 12 atoms in the primitive cell, and didn't keep that symmetry.", "The magnetic order is undecided, since the lowest states are too close to rank with confidence. One of them has a net moment of 1.0 μB per formula unit, and the values are for another. Its opposed Ce moments are equal, as in an antiferromagnet, and it counts as ferrimagnetic only because no symmetry relates their sites. Spins are parallel out to 4.25 Å, and opposed in all of the Ce1–Ce2 pairs at 5.68 Å and in all at 7.10 Å.", "This is the lowest state found from ten collinear starts. The list's distances and energies, per Ce, are from rougher runs with fewer k-points, on the structure to which parallel spins first relaxed. With the two compared states relaxed and with the full k-points, this state lies 0.1 meV per Ce below parallel spins. The order that is lowest in the list has no final run to set against this one, so the pattern of the opposed spins is in doubt. The list leaves out further states, from −161 up.", "Parallel spins gain 185 meV per Ce by a distortion that changes the crystal's symmetry, to which an opposed order led, and the comparison allows for that. Much of that gain may come from another filling of the f orbitals, and not from the atoms' moves.", "The list is from before parallel spins gained 185 meV per Ce, so its differences hold much of that gain, and aren't couplings of the spins.", "Its bands and formation energy have no values with spin–orbit coupling, since the run with it ended with other moments than the run without, which may or may not be the coupling's doing.", "The sizes of their spin moments in μB with the coupling, and in brackets without it, are: Ce 0.99 (1.02), net 0.99 (0.00) per formula unit."]}}